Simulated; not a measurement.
{"formula": "Sr2GdO4", "space_group": "Pbam", "property": "vacancy", "of": {"defect": "O vacancy", "site": ["O", "4g", 0.2278, 0.0477, 0], "charge": 0}, "method": {"name": "r²SCAN supercell, relaxed in a fixed cell", "program": "dft", "known_error": "In 25 pure metals the vacancy's energy was 0.3 eV from the measured one on average and up to 1.1 eV off, and O's in twelve oxides 0.8 eV and up to 1.9; no alloy or metallic compound was checked, and of magnetic compounds only two oxides, whose O vacancies were 0.3 and 0.9 eV too high."}, "notes": ["It is in a ferromagnetic supercell of 56 atoms that repeats every 9.5 Å.", "In the compound the chemical potential of O is at most its element's, and wherever it is lower, the vacancy costs less by as much.", "An element's sites are numbered in the order in which the structure lists them.", "The remaining notes are on the crystal's structure and ground state.", "Without a U, r²SCAN can turn an insulating oxide or halide with moments into a metal.", "r²SCAN can give a metal moments that are too large, or that the real one lacks, and can choose the wrong order."], "structure": {"cell": {"a": 6.186, "b": 10.09, "c": 3.607}, "sites": [["Sr", "4g", 0.0685, 0.3221, 0], ["Gd", "2b", 0, 0, 0.5], ["O", "4g", 0.2278, 0.0477, 0], ["O", "4h", 0.1432, 0.8018, 0.5]], "relaxed_in": "r²SCAN", "starting_structure": "a guess, made by putting other elements into another crystal's structure, and relaxing or resizing it with learned potentials"}, "values": {"formation_energy_with_its_atom_put_in_its_element_eV": 0.92, "the_same_with_no_atom_moved_eV": 2.57, "element_as": "O₂ molecules", "change_of_net_moment_muB": 2.0}, "ground_state": {"method": "r²SCAN", "program": "dft", "energy_above_hull_meV_per_atom": 80, "magnetic_order": "ferromagnetic"}, "notes_on_the_results": {"notes": ["Of the sites that DFT relaxed, the cheapest is O1.", "Relaxing moves the nearest atoms: 2 Gd by 0.26 Å outwards; 2 Sr by 0.21 Å outwards.", "A learned potential (PET-OMat) gave DFT its first guesses, and found no other low minimum by pushing the atoms around this vacancy. Also relaxed: O2, 0.21 eV higher (its largest move is O's 0.21 Å). That comparison is only on the relaxation's coarser k-points."]}, "run_times": {"this_property": ["The learned potential PET-OMat, relaxations of a supercell with a vacancy (55 atoms, 2 defect positions): 28 s on 16 vCPUs (AMD EPYC).", "r²SCAN relaxation in a fixed cell, 3 runs (3×3×3 k-mesh, spin-polarised): from 91 s (55 atoms, 5 steps) to 1.7 min (56 atoms, 4 steps) on 16 vCPUs (AMD EPYC), summing to 4.7 min.", "r²SCAN single point, 4 runs (spin-polarised): from 26 s (14 atoms, 600 k-points) to 5.1 min (55 atoms, 150 k-points) on 16 vCPUs (AMD EPYC), summing to 8.1 min.", "r²SCAN single point (14 atoms, 108 k-points, spin-polarised): 27 s on 4 vCPUs (AMD EPYC).", "Together these used 3.6 vCPU-hours.", "Its runs, timed or not, include those on the perfect crystal, but not any shared ones behind its element's energy."]}}